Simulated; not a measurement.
{"material": "Pd(111) on MgSiN₂(100) (β-NaFeO₂ structure)", "family": "metal films on covalent crystals", "design": {"metal": "Pd(111)", "substrate": "MgSiN2(100)"}, "interface": "Pd(111) on MgSiN₂(100) (β-NaFeO₂ structure)", "metal_structure": "fcc", "model": "A clean film on a clean face, at 0 K. It is strained to a common cell with at least six of its atoms to a layer, and never to a smaller one or a multiple of that, even where the two lattices match, so it usually meets the face at many different sites. The work of adhesion is the work to part them, or twice the metal's surface energy if that is less. The contact angle follows from it by the Young–Dupré equation.", "method": "r²SCAN+rVV10 with PAW at 450 eV, in the DFT code. The learned potential PET-MAD searched for the face's reconstruction and the film's placing, and DFT relaxed the lowest that it found, with the ceramic's lower half held and the film's outer layers rigid. There is no dipole correction. Each material's crystal and surface energy, and an insulator's band edges, were calculated once beforehand, and aren't among this design's timed runs.", "check_against_measurements": {"summary": "This method failed its check. The work of adhesion was compared with published wetting, mostly read at second hand. Nearly all is of liquid drops, whose works were divided by 0.78, the median ratio of the liquids' measured tensions to the calculated surface energies. On 27 pairs, changes were 0.65 J/m² off, where 0.45 was allowed and predicting none gives 0.61, and the values were 0.7 J/m² too high on average, perhaps because the measured faces were oxidised. Changes of metal on one crystal were 0.44 off, against 0.70, and changes of crystal 0.92, against 0.36. The angle was not scored, and the height and the barrier are unchecked. Only six of the listed crystals were compared, and no film of Sb, Bi or a compound.", "properties": {}}, "work_of_adhesion_J_per_m2": 2.36, "work_to_part_J_per_m2": 2.36, "work_to_part_before_sides_relax_J_per_m2": 3.06, "work_to_part_by_PET_MAD_J_per_m2": 1.92, "given_back_as_sides_relax_J_per_m2": {"film": 0.11, "ceramic": 0.6}, "contact_angle_degrees": 76, "metal_surface_energy_J_per_m2": 1.89, "ceramic_surface_energy_mean_of_both_faces_J_per_m2": 2.28, "first_layer_above_highest_ceramic_atom_angstrom": 2.06, "first_layer_to_nearest_ceramic_atom": {"Pd–N": {"least_angstrom": 2.05, "mean_angstrom": 2.72, "film_atoms": 10, "film_atoms_near_the_least": 4, "near_means_within_angstrom": 0.35}, "Pd–Mg": {"least_angstrom": 2.52, "mean_angstrom": 3.03, "film_atoms": 10, "film_atoms_near_the_least": 3, "near_means_within_angstrom": 0.35}, "Pd–Si": {"least_angstrom": 2.31, "mean_angstrom": 3.03, "film_atoms": 10, "film_atoms_near_the_least": 2, "near_means_within_angstrom": 0.35}}, "in_the_top_angstrom_of_a_cell_of_the_bare_face": "3 N, 2 Mg and 2 Si", "area_angstrom2": 64.2, "film_principal_strains": [0.0446, -0.0633], "angle_as_laid_between_film_shortest_in_plane_bond_and_face_shortest_repeat_degrees": 27.4, "k_mesh": [5, 2, 1], "electron_barrier_with_HSE06_edges_eV": 3.62, "ceramic_HSE06_gap_on_its_mesh_eV": 5.58, "barrier_range_over_the_middle_atoms_eV": 0.57, "barrier_definition": "The bulk's HSE06 conduction edge, lined up on the electrostatic potential at the slab's middle atoms, less the slab's r²SCAN+rVV10 Fermi level. The range is the span of those atoms' line-ups. That span is between single sites of a thin, relaxed slab, and isn't the mean's error. In 173 test designs the innermost atoms alone moved the mean by at most about 0.25 eV.", "bulk_HSE06_and_r2SCAN_edges_seconds_on_16_CPUs": 57, "crystals": ["MgSiN₂ is indexed in Pna21, with a = 5.263 Å, b = 6.444 Å, c = 4.979 Å, as DFT relaxed it. It started from the Materials Project's entry mp-3677, which PET-MAD relaxed first."], "structure_relaxed_by_PET_MAD": {"cell_angstrom": [[0.0, 4.979, 0.0], [-12.888, 0.0, 0.0], [0.0, 0.0, 28.855]], "elements": ["N", "N", "Mg", "Mg", "Si", "Si", "N", "N", "N", "N", "Si", "Si", "Mg", "Mg", "N", "N", "N", "N", "Mg", "Mg", "Si", "Si", "N", "N", "N", "N", "Si", "Si", "Mg", "Mg", "N", "N", "N", "N", "Mg", "Mg", "Si", "Si", "N", "N", "N", "N", "Si", "Si", "Mg", "Mg", "N", "N", "N", "N", "Mg", "Mg", "Si", "Si", "N", "N", "N", "N", "Si", "Si", "Mg", "Mg", "N", "N", "Pd", "Pd", "Pd", "Pd", "Pd", "Pd", "Pd", "Pd", "Pd", "Pd", "Pd", "Pd", "Pd", "Pd", "Pd", "Pd", "Pd", "Pd", "Pd", "Pd", "Pd", "Pd", "Pd", "Pd", "Pd", "Pd", "Pd", "Pd", "Pd", "Pd", "Pd", "Pd", "Pd", "Pd", "Pd", "Pd", "Pd", "Pd", "Pd", "Pd"], "positions_angstrom": [[-5.499, 4.513, 5.5], [-11.943, 4.513, 5.5], [-5.625, 2.503, 5.537], [-12.069, 2.503, 5.537], [-2.481, 2.601, 6.056], [-8.925, 2.601, 6.056], [-2.608, 4.218, 5.852], [-9.052, 4.218, 5.852], [-3.867, 1.714, 6.28], [-10.311, 1.714, 6.28], [-4.124, 4.934, 6.349], [-10.567, 4.934, 6.349], [-0.771, 4.92, 6.391], [-7.215, 4.92, 6.391], [-0.985, 2.024, 6.592], [-7.428, 2.024, 6.592], [-4.21, 4.555, 8.116], [-10.654, 4.555, 8.116], [-4.063, 2.438, 8.281], [-10.506, 2.438, 8.281], [-0.795, 2.505, 8.318], [-7.239, 2.505, 8.318], [-0.62, 4.223, 8.411], [-7.064, 4.223, 8.411], [-5.841, 1.727, 8.925], [-12.285, 1.727, 8.925], [-5.635, 0.001, 9.025], [-12.079, 0.001, 9.025], [-2.43, 4.919, 9.099], [-8.874, 4.919, 9.099], [-2.22, 2.043, 9.228], [-8.664, 2.043, 9.228], [-5.458, 4.537, 10.714], [-11.887, 4.544, 10.722], [-5.662, 2.44, 10.858], [-12.09, 2.434, 10.883], [-2.417, 2.487, 10.929], [-8.86, 2.492, 10.954], [-2.613, 4.213, 11.034], [-9.05, 4.222, 11.054], [-3.851, 1.727, 11.527], [-10.281, 1.738, 11.607], [-4.042, 0.003, 11.635], [-10.479, 0.005, 11.674], [-0.8, 4.913, 11.715], [-7.236, 4.92, 11.743], [-0.997, 2.036, 11.862], [-7.425, 2.053, 11.88], [-4.249, 4.506, 13.313], [-10.696, 4.524, 13.366], [-4.055, 2.442, 13.491], [-10.497, 2.423, 13.656], [-0.879, 2.462, 13.582], [-7.259, 2.47, 13.595], [-0.647, 4.183, 13.643], [-7.048, 4.198, 13.687], [-5.808, 1.699, 14.186], [-12.361, 1.683, 14.256], [-5.616, -0.017, 14.282], [-12.133, -0.035, 14.268], [-2.467, -0.08, 14.32], [-8.874, -0.07, 14.383], [-2.327, 1.981, 14.348], [-8.658, 1.988, 14.454], [-14.37, 9.365, 16.683], [-13.019, 6.829, 16.381], [-16.996, 9.406, 16.404], [-15.628, 6.957, 16.354], [-19.578, 9.367, 16.448], [-18.293, 6.91, 16.314], [-22.145, 9.308, 16.813], [-20.899, 6.887, 16.444], [-24.68, 9.292, 16.464], [-23.401, 6.795, 16.665], [-14.394, 5.941, 18.824], [-13.099, 8.33, 18.828], [-16.961, 5.928, 18.717], [-15.692, 8.405, 18.822], [-19.53, 5.881, 18.753], [-18.244, 8.371, 18.746], [-22.102, 5.916, 18.92], [-20.795, 8.353, 18.878], [-24.71, 5.83, 18.838], [-23.426, 8.353, 18.924], [-14.377, 7.43, 21.109], [-13.088, 4.941, 21.109], [-16.954, 7.43, 21.109], [-15.665, 4.941, 21.109], [-19.532, 7.43, 21.109], [-18.243, 4.941, 21.109], [-22.109, 7.43, 21.109], [-20.82, 4.941, 21.109], [-24.687, 7.43, 21.109], [-23.398, 4.941, 21.109], [-14.376, 9.09, 23.355], [-13.088, 6.601, 23.355], [-16.954, 9.09, 23.355], [-15.665, 6.601, 23.355], [-19.532, 9.09, 23.355], [-18.243, 6.601, 23.355], [-22.109, 9.09, 23.355], [-20.82, 6.601, 23.355], [-24.687, 9.09, 23.355], [-23.398, 6.601, 23.355]]}, "structure_relaxed_by_DFT": {"cell_angstrom": [[0.0, 4.979, 0.0], [-12.888, 0.0, 0.0], [0.0, 0.0, 28.855]], "elements": ["N", "N", "Mg", "Mg", "Si", "Si", "N", "N", "N", "N", "Si", "Si", "Mg", "Mg", "N", "N", "N", "N", "Mg", "Mg", "Si", "Si", "N", "N", "N", "N", "Si", "Si", "Mg", "Mg", "N", "N", "N", "N", "Mg", "Mg", "Si", "Si", "N", "N", "N", "N", "Si", "Si", "Mg", "Mg", "N", "N", "N", "N", "Mg", "Mg", "Si", "Si", "N", "N", "N", "N", "Si", "Si", "Mg", "Mg", "N", "N", "Pd", "Pd", "Pd", "Pd", "Pd", "Pd", "Pd", "Pd", "Pd", "Pd", "Pd", "Pd", "Pd", "Pd", "Pd", "Pd", "Pd", "Pd", "Pd", "Pd", "Pd", "Pd", "Pd", "Pd", "Pd", "Pd", "Pd", "Pd", "Pd", "Pd", "Pd", "Pd", "Pd", "Pd", "Pd", "Pd", "Pd", "Pd", "Pd", "Pd"], "positions_angstrom": [[-5.499, 4.513, 5.5], [-11.943, 4.513, 5.5], [-5.625, 2.503, 5.537], [-12.069, 2.503, 5.537], [-2.481, 2.601, 6.056], [-8.925, 2.601, 6.056], [-2.608, 4.218, 5.852], [-9.052, 4.218, 5.852], [-3.867, 1.714, 6.28], [-10.311, 1.714, 6.28], [-4.124, 4.934, 6.349], [-10.567, 4.934, 6.349], [-0.771, 4.92, 6.391], [-7.215, 4.92, 6.391], [-0.985, 2.024, 6.592], [-7.428, 2.024, 6.592], [-4.21, 4.555, 8.116], [-10.654, 4.555, 8.116], [-4.063, 2.438, 8.281], [-10.506, 2.438, 8.281], [-0.795, 2.505, 8.318], [-7.239, 2.505, 8.318], [-0.62, 4.223, 8.411], [-7.064, 4.223, 8.411], [-5.841, 1.727, 8.925], [-12.285, 1.727, 8.925], [-5.635, 0.001, 9.025], [-12.079, 0.001, 9.025], [-2.43, 4.919, 9.099], [-8.874, 4.919, 9.099], [-2.22, 2.043, 9.228], [-8.664, 2.043, 9.228], [-5.454, 4.535, 10.716], [-11.887, 4.541, 10.723], [-5.653, 2.444, 10.848], [-12.088, 2.44, 10.867], [-2.414, 2.492, 10.923], [-8.855, 2.494, 10.939], [-2.611, 4.219, 11.035], [-9.048, 4.225, 11.05], [-3.846, 1.733, 11.533], [-10.278, 1.741, 11.591], [-4.04, 0.007, 11.636], [-10.478, 0.008, 11.661], [-0.8, 4.925, 11.704], [-7.233, 4.928, 11.722], [-0.99, 2.042, 11.856], [-7.421, 2.05, 11.866], [-4.248, 4.512, 13.314], [-10.69, 4.526, 13.349], [-4.053, 2.451, 13.491], [-10.49, 2.435, 13.603], [-0.864, 2.479, 13.564], [-7.26, 2.48, 13.572], [-0.639, 4.202, 13.628], [-7.042, 4.206, 13.652], [-5.813, 1.708, 14.184], [-12.339, 1.702, 14.236], [-5.618, -0.011, 14.282], [-12.118, -0.018, 14.253], [-2.463, -0.067, 14.313], [-8.871, -0.06, 14.346], [-2.312, 2.002, 14.345], [-8.667, 2.002, 14.426], [-14.378, 9.366, 16.673], [-13.027, 6.843, 16.375], [-16.994, 9.404, 16.417], [-15.629, 6.941, 16.353], [-19.573, 9.373, 16.436], [-18.285, 6.905, 16.307], [-22.135, 9.335, 16.773], [-20.895, 6.892, 16.418], [-24.686, 9.316, 16.452], [-23.407, 6.835, 16.631], [-14.391, 5.94, 18.784], [-13.095, 8.33, 18.782], [-16.966, 5.94, 18.683], [-15.694, 8.398, 18.781], [-19.539, 5.9, 18.709], [-18.25, 8.38, 18.717], [-22.111, 5.917, 18.866], [-20.802, 8.354, 18.822], [-24.706, 5.841, 18.797], [-23.424, 8.352, 18.862], [-14.384, 7.405, 21.042], [-13.095, 4.915, 21.042], [-16.961, 7.405, 21.042], [-15.673, 4.915, 21.042], [-19.539, 7.405, 21.042], [-18.25, 4.915, 21.042], [-22.116, 7.405, 21.042], [-20.828, 4.915, 21.042], [-24.694, 7.405, 21.042], [-23.405, 4.915, 21.042], [-14.384, 9.064, 23.289], [-13.095, 6.575, 23.289], [-16.961, 9.064, 23.289], [-15.672, 6.575, 23.289], [-19.539, 9.064, 23.289], [-18.25, 6.575, 23.289], [-22.116, 9.064, 23.289], [-20.828, 6.575, 23.289], [-24.694, 9.064, 23.289], [-23.405, 6.575, 23.289]]}, "run_times": ["search of a film's placings with PET-MAD (104 atoms): 59 s on 16 vCPUs (Intel Xeon).", "r²SCAN+rVV10 relaxation of a slab, 5 runs (40 to 104 atoms): 75 to 363 s each on 16 vCPUs (Intel Xeon).", "r²SCAN+rVV10 levels of a slab (104 atoms): 60 s on 16 vCPUs (AMD EPYC)."]}